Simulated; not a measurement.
{"formula": "Cs3ClF6", "space_group": "Immm", "property": "spin–orbit splittings at the band edges", "method": {"name": "r²SCAN with spin–orbit coupling", "program": "dft", "known_error": "In our tests on 11 semiconductors with no atom heavier than tellurium, r²SCAN's split-off energies were typically 5% under the measured ones (in Carrier and Wei, arXiv:cond-mat/0403409), while its gaps are usually too narrow, and its spin splittings have had only one test against measurement (Sakano et al., arXiv:1205.3005)."}, "notes": ["The bands, and so the gap, were made self-consistent with spin–orbit coupling, with no atom moved.", "The crystal has an inversion, which with time reversal keeps every level twofold, so no band's spins are split.", "Coordinates of k are in the reciprocal axes of the conventional cell.", "The remaining notes are on the crystal's structure and ground state.", "The gap of a halide in r²SCAN is typically 25 to 35% too narrow, by our tests."], "structure": {"cell": {"a": 4.996, "b": 6.051, "c": 15.019}, "sites": [["Cs", "2a", 0, 0, 0], ["Cs", "4j", 0.5, 0, 0.2785], ["Cl", "2c", 0.5, 0.5, 0], ["F", "4i", 0, 0, 0.1886], ["F", "8l", 0, 0.2124, 0.4149]], "relaxed_in": "r²SCAN", "starting_structure": "a calculated one from the Alexandria database"}, "values": {"r²SCAN_gap_without_the_coupling_eV": 2.81, "r²SCAN_gap_with_the_coupling_eV": 2.8, "valence_top_at": "near k = (0.39, 0.08, 0.08)", "conduction_bottom_at": "zone-boundary point k = (0, 0, 1)", "valence_spin_splitting_meV": 0, "valence_spin_splitting_coefficient_α_eV_Å": 0, "conduction_spin_splitting_meV": 0, "conduction_spin_splitting_coefficient_α_eV_Å": 0}, "ground_state": {"method": "r²SCAN", "program": "dft", "energy_above_hull_meV_per_atom": 16, "magnetic_order": "none"}, "notes_on_the_results": {"notes": ["Without the coupling, neither edge is a threefold level that lies clear of the other bands, so no split-off energy is given.", "The remaining notes are on the crystal's structure and ground state.", "The crystal's relaxation began in space group P2_1/c with 20 atoms in the primitive cell, and ended within 0.03 Å of the higher symmetry of space group Immm."]}, "run_times": {"this_property": ["r²SCAN+SOC single point with band energies (10 atoms, 48 k-points, with a search for the band edges over many further k-points): 6 s on 16 vCPUs (AMD EPYC)."]}}